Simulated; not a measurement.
{"formula": "CaFePN", "space_group": "P4/nmm", "property": "surface energy and work function", "of": {"face": "(0 0 1)", "termination": "CaN, with P at 1.63 Å beneath it as cut"}, "method": {"name": "r²SCAN on a slab", "program": "dft", "known_error": "In our r²SCAN tests on four faces of Fe and Ni, work functions were 0.25 to 1.0 eV too low, and Fe's mean surface energy matched measurement; other magnets' are untested."}, "notes": ["The slab was started in the crystal's magnetic order, and no other was tried at the face.", "The surface stress is rough: in our test on one face of a metal, it went from 0.8 to 1.9 N/m with the mesh and the thickness.", "The moments are sizes, for each element's outermost atoms, however deep those lie. Each is within a sphere whose radius is about 0.4 of its atom's shortest bond, so a change in that bond at the face changes the value by that alone.", "The cut breaks 15.4 Ca–N (2.38 Å) bonds per nm², for the two new faces together.", "The slab is bare and stoichiometric. A learned potential (PET-OMat) chose its cut and starting positions, from which r²SCAN relaxed it. A reconstruction may have been missed, and no other thickness was tried.", "The remaining notes are on the crystal's structure and ground state.", "In square sheets of Fe in tetrahedra, r²SCAN gives moments that are too large, and often a gap. Real crystals with such sheets are mostly metals, with smaller moments or, as in FeSe and LiFeAs, no magnetic order.", "r²SCAN can give a metal moments that are too large, or that the real one lacks, and can choose the wrong order."], "caution": "Some of these results are doubtful; see the notes after them.", "values": {"surface_energy_J_per_m2": 0.87, "work_function_eV": 2.1, "tensile_surface_stress_averaged_over_directions_N_per_m": 1.9, "outer_atoms_move_out_from_slab_middle_A": {"Ca": -0.06, "N": 0.0}, "moment_within_spheres_of_topmost_atoms_μB": {"Fe": 1.52}, "their_moment_within_spheres_in_the_crystal_μB": {"Fe": 1.55}}, "structure": {"origin_choice": 2, "cell": {"a": 3.599, "c": 8.303}, "sites": [["Ca", "2c", 0.25, 0.25, 0.3544], ["Fe", "2a", 0.75, 0.25, 0], ["P", "2c", 0.25, 0.25, 0.8393], ["N", "2c", 0.25, 0.25, 0.6414]], "relaxed_in": "r²SCAN", "starting_structure": "a guess, made by putting other elements into another crystal's structure, and relaxing or resizing it with learned potentials", "slab": {"atoms": 16, "thickness_A": 16.6, "surface_cell": {"a": 3.6, "b": 3.6, "gamma": 90.0}}}, "ground_state": {"method": "r²SCAN", "program": "dft", "energy_above_hull_meV_per_atom": 0, "magnetic_order": "ferromagnetic", "kind_of_order_is_decided_in_this_method": false}, "notes_on_the_results": {"notes": ["Those differ slightly, which adds to the error of any difference between the runs, and can by itself fail a check.", "The remaining notes are on the crystal's structure and ground state.", "The magnetic order is undecided, since the lowest states are too close to rank with confidence."]}, "run_times": {"this_property": ["The learned potential PET-OMat, first guess at the structure, which DFT may not use (8 atoms): 11 s on 4 vCPUs (Intel Xeon).", "The learned potential PET-OMat, screening and relaxations of candidate slabs, 3 runs (at most 96 atoms): from 35 s (1 face) to 4.0 min (13 faces) on 16 vCPUs (AMD EPYC), summing to 5.5 min.", "r²SCAN relaxation in a fixed cell, 3 runs (spin-polarised, cell with vacuum): from 32 s (16 atoms, 121 k-points, 5 steps) to 1.9 min (32 atoms, 44 k-points, 5 steps) on 16 vCPUs (Intel Xeon), summing to 4.0 min.", "r²SCAN single point, 7 runs (spin-polarised): from 32 s (8 atoms, 2,048 k-points) to 3.4 min (32 atoms, 96 k-points, cell with vacuum) on 16 vCPUs (Intel Xeon), summing to 10 min.", "r²SCAN relaxation in a fixed cell (32 atoms, 44 k-points, spin-polarised, cell with vacuum, 7 steps): 20 min on 16 vCPUs (Intel Xeon).", "Together these used 11 vCPU-hours.", "These runs were for 4 cuts of its faces together."]}}